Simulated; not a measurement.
{"formula": "YF3", "space_group": "Pnma", "property": "Seebeck coefficient against doping and temperature", "of": {"carriers": "electrons"}, "method": {"name": "Boltzmann equation at a constant relaxation time, on r²SCAN's bands with spin–orbit coupling", "program": "The DFT code and BoltzTraP2 26.3.1", "known_error": "In our only tests with gaps over 1 eV in r²SCAN, on three oxides and TiCoSb, whose gaps reach 2.2 eV, it fell short of all 14 measured coefficients, typically by a third."}, "notes": ["BoltzTraP2 interpolated the bands from 105 k-points that symmetry leaves distinct, and misses further points near the edges by about 2 meV.", "Each mass is that of one parabolic band with as many electrons and the same conductivity or Seebeck coefficient.", "The values without an axis are for grains of all orientations side by side.", "While one sign of carrier conducts, the coefficient depends on how the relaxation time changes with energy, and not on its length. The second set of values has scattering in proportion to the density of states, which in doped crystals missed measurements by more, nearly always falling short, and sometimes had the wrong sign.", "Doping only moves the Fermi level in the static crystal's bands, which is crude at 10²¹ per cm³. Phonon drag and polarons are left out, and whether the crystal can be so doped or so heated isn't calculated.", "The remaining notes are on the crystal's structure and ground state.", "The gap of a halide in r²SCAN is typically 25 to 35% too narrow, by our tests."], "caution": "Some of these results are doubtful; see the notes after them.", "structure": {"cell": {"a": 6.376, "b": 6.863, "c": 4.377}, "sites": [["Y", "4c", 0.1311, 0.25, 0.062], ["F", "4c", 0.4774, 0.25, 0.9118], ["F", "8d", 0.1653, 0.5632, 0.8796]], "relaxed_in": "r²SCAN", "starting_structure": "a measured one from the Crystallography Open Database"}, "values": {"net_doping_per_cm3": [1e+18, 1e+19, 1e+20, 1e+21], "seebeck_coefficient_microvolt_per_K": {"300 K": [-722, -524, -326, -139], "600 K": [-792, -594, -396, -200], "900 K": [-829, -630, -432, -235]}, "seebeck_coefficient_with_scattering_by_density_of_states_microvolt_per_K": {"300 K": [-678, -480, -284, -106], "600 K": [-752, -554, -356, -162], "900 K": [-792, -594, -396, -199]}, "seebeck_coefficient_by_axis_microvolt_per_K": {"a": {"300 K": [-704, -506, -311, -147], "600 K": [-851, -653, -457, -274], "900 K": [-909, -711, -513, -318]}, "b": {"300 K": [-723, -525, -328, -140], "600 K": [-790, -591, -393, -196], "900 K": [-822, -624, -426, -228]}, "c": {"300 K": [-722, -524, -327, -138], "600 K": [-788, -589, -391, -194], "900 K": [-820, -622, -424, -225]}}, "conductivity_over_relaxation_time_1e18_per_ohm_m_s": {"300 K": [0.0087, 0.087, 0.87, 8.1], "600 K": [0.007, 0.07, 0.69, 6.5], "900 K": [0.0054, 0.054, 0.54, 5.1]}, "conductivity_over_relaxation_time_by_axis_1e18_per_ohm_m_s": {"a": {"300 K": [0.0013, 0.013, 0.13, 1.1], "600 K": [0.0012, 0.012, 0.12, 1.2], "900 K": [0.0014, 0.014, 0.14, 1.4]}, "b": {"300 K": [0.011, 0.11, 1.1, 10], "600 K": [0.0086, 0.086, 0.86, 8.0], "900 K": [0.0066, 0.066, 0.65, 6.1]}, "c": {"300 K": [0.014, 0.14, 1.4, 13], "600 K": [0.011, 0.11, 1.1, 10], "900 K": [0.0084, 0.084, 0.83, 7.8]}}, "fermi_level_above_the_conduction_band_bottom_eV": {"300 K": [-0.16, -0.1, -0.04, 0.04], "600 K": [-0.37, -0.25, -0.13, 0.0], "900 K": [-0.6, -0.42, -0.25, -0.06]}, "conductivity_mass_in_electron_masses": {"300 K": [3.2, 3.2, 3.2, 3.5], "600 K": [4.0, 4.0, 4.1, 4.3], "900 K": [5.2, 5.2, 5.2, 5.5]}, "seebeck_mass_in_electron_masses": {"300 K": [5.9, 5.9, 5.8, 5.5], "600 K": [5.1, 5.1, 5.0, 4.8], "900 K": [4.5, 4.5, 4.5, 4.3]}, "highest_power_factor_over_relaxation_time_1e10_W_per_m_K2_s": {"300 K": 16, "600 K": 26, "900 K": 28}, "doping_at_that_power_factor_per_cm3": {"300 K": 7e+20, "600 K": 1e+21, "900 K": 1e+21}, "seebeck_coefficient_at_that_power_factor_microvolt_per_K": {"300 K": -163, "600 K": -200, "900 K": -235}, "gap_of_these_bands_eV": 8.67}, "ground_state": {"method": "r²SCAN", "program": "dft", "energy_above_hull_meV_per_atom": 0, "magnetic_order": "none"}, "notes_on_the_results": {"notes": ["The bands have a gap of 8.67 eV, against a gap of 8.67 eV without spin–orbit coupling.", "Within 0.3 eV of their bottom, the conduction bands have minima at the zone-boundary point k = (0, 0, 0.5) (one valley, shared by 2 bands), at Γ (one valley, 0.09 eV higher), at the zone-boundary point k = (0, 0.5, 0) (one valley, 0.25 eV higher) and at the zone-boundary point k = (0.5, 0, 0) (one valley, 0.27 eV higher). Here k is in the reciprocal axes of the conventional cell. Valleys with a barrier of under 15 meV between them count as one.", "The highest power factor is sought among the dopings of 10¹⁷ to 10²¹ per cm³ that give the coefficient the carriers' own sign, and leave the Fermi level within 0.5 eV of the gap. At 600 and 900 K it is still rising at one of those limits."]}, "run_times": {"this_property": ["r²SCAN+SOC single point with band energies, 2 runs (16 atoms, 48 k-points): 62 s (bands at 85 k-points) and 77 s (bands at 48 k-points) on 16 vCPUs.", "BoltzTraP2, band interpolation and Boltzmann transport (16 atoms, 26 bands, 105 irreducible k-points): 7 s on 4 vCPUs (Intel Xeon).", "BoltzTraP2, band interpolation and search for valleys (16 atoms, 26 bands, 105 irreducible k-points): 2 s on 4 vCPUs (Intel Xeon).", "Together these used 38 vCPU-minutes."]}}